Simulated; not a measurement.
{"formula": "MgGeSb2", "space_group": "I-42d", "property": "Raman spectrum", "method": {"name": "harmonic modes at Γ, from force constants by displacements in r²SCAN+rVV10, and Born charges and Raman tensors by perturbation theory in r²SCAN, with Placzek's formula for a powder's areas at 532 nm and 300 K, off resonance", "program": "The DFT code, with our own scripts for the modes, their symmetries and their areas", "known_error": "In our tests on 40 insulators, half of 110 measured Raman lines were met within 1.4%, and nine in ten within 7%; the line of largest area was the one that is measured strongest in 8 of 10 crystals (whose spectra we took from memory), and no efficiency was set against a measured one."}, "notes": ["Strongest means of largest area. Widths aren't calculated, and a narrow line may stand taller.", "Only a few kinds of bond are examined in naming a mode's motion, so it may also stretch others.", "Stability away from Γ wasn't calculated.", "The values leave out spin–orbit coupling.", "The remaining notes are on the crystal's structure and ground state.", "Without spin–orbit coupling, a narrow gap in r²SCAN+rVV10 of a compound of Sb, Te, Hg or Tl can be too wide as well as too narrow.", "With spin–orbit coupling a gap in r²SCAN+rVV10 is usually too narrow, so it needn't be nearer the real one than the gap without."], "caution": "Some of these results are doubtful; see the notes after them.", "values": {"lines_allowed_by_symmetry": 13, "strongest_line_cm-1": 74, "strongest_line_percent_of_area": 25, "strongest_line_efficiency_1e-9_per_cm_per_sr": 11000, "total_efficiency_1e-9_per_cm_per_sr": 45000, "lines": [{"frequency_cm-1": 46, "symmetry": "E", "area_percent_of_strongest": null, "kinetic_energy_and_motion": "Sb 77%"}, {"frequency_cm-1": 74, "symmetry": "E", "area_percent_of_strongest": 100, "kinetic_energy_and_motion": "Sb 73%, Ge 22%"}, {"frequency_cm-1": 77, "symmetry": "B2", "area_percent_of_strongest": 3, "kinetic_energy_and_motion": "Sb 68%, Ge 18%"}, {"frequency_cm-1": 83, "symmetry": "B1", "area_percent_of_strongest": 30, "kinetic_energy_and_motion": "Sb 66%, Ge 19%, Mg 15%"}, {"frequency_cm-1": 135, "symmetry": "A1", "area_percent_of_strongest": 60, "kinetic_energy_and_motion": "Sb 100%"}, {"frequency_cm-1": 208, "symmetry": "E", "area_percent_of_strongest": 3, "kinetic_energy_and_motion": "Ge 75%; stretches Ge–Sb"}, {"frequency_cm-1": 211, "symmetry": "B1", "area_percent_of_strongest": "<1", "kinetic_energy_and_motion": "Ge 78%, Sb 22%; stretches Ge–Sb"}, {"frequency_cm-1": 215, "symmetry": "B2", "area_percent_of_strongest": 41, "kinetic_energy_and_motion": "Ge 58%, Sb 40%; stretches Ge–Sb"}, {"frequency_cm-1": 221, "symmetry": "E", "area_percent_of_strongest": 25, "kinetic_energy_and_motion": "Ge 64%, Sb 31%; stretches Ge–Sb"}, {"frequency_cm-1": 251, "symmetry": "B2", "area_percent_of_strongest": 21, "kinetic_energy_and_motion": "Mg 77%, Sb 21%; stretches Mg–Sb"}, {"frequency_cm-1": 254, "symmetry": "E", "area_percent_of_strongest": 30, "kinetic_energy_and_motion": "Mg 81%, Sb 16%; stretches Mg–Sb"}, {"frequency_cm-1": 255, "symmetry": "B1", "area_percent_of_strongest": 5, "kinetic_energy_and_motion": "Mg 85%; stretches Mg–Sb"}, {"frequency_cm-1": 263, "symmetry": "E", "area_percent_of_strongest": 74, "kinetic_energy_and_motion": "Mg 81%, Sb 17%; stretches Mg–Sb"}], "optical_modes_by_where_symmetry_allows_them": {"Raman": "A1 + 3B1", "Raman and infrared": "3B2 + 6E", "neither Raman nor infrared": "2A2"}, "mean_electronic_permittivity": 13.01}, "structure": {"cell": {"a": 6.41, "c": 12.089}, "sites": [["Mg", "4a", 0, 0, 0], ["Ge", "4b", 0, 0, 0.5], ["Sb", "8d", 0.2717, 0.25, 0.125]], "relaxed_in": "r²SCAN+rVV10", "starting_structure": "a calculated one from the Alexandria database"}, "ground_state": {"method": "r²SCAN+rVV10", "program": "dft", "energy_above_hull_meV_per_atom": 94, "magnetic_order": "none"}, "notes_on_the_results": {"notes": ["Its lines under 50 cm⁻¹ aren't counted among the strongest, in the shares or in the efficiencies. They lie close to the laser's own line, and their areas go nearly as the inverse square of an unsure frequency. As calculated, and in percent of the strongest line above 50 cm⁻¹, the area is 27 at 46 cm⁻¹.", "The line at 263 cm⁻¹ is 74% as strong as the strongest, so the calculation's error could make them change places.", "With a least direct gap of only 0.75 eV in r²SCAN+rVV10, the Raman strengths are rough, and in our test a gap of 1.2 eV gave ZnO the wrong strongest line. They grow fast as a gap narrows, so any error in the gap shows in them, and a laser of 2.33 eV that is near the real gap, or above it, gives other strengths, by resonance.", "Polar modes are given at their transverse frequencies, with only the Raman area that is scattered within about 15 cm⁻¹ of those. Their longitudinal and oblique waves scatter at other frequencies, up to 275 cm⁻¹, and are left out of the lines, the total and the shares."]}, "run_times": {"this_property": ["r²SCAN+rVV10 finite-difference Γ-point phonons with their ground state (8 atoms, 147 k-points): 69 s on 16 vCPUs (AMD EPYC).", "r²SCAN DFPT permittivity and Born charges with their ground state (8 atoms, 147 k-points, further k-points of its own for the field's response): 42 s on 16 vCPUs (AMD EPYC).", "r²SCAN DFPT Raman tensors and χ⁽²⁾ with their ground state (8 atoms, 4×4×4 k-mesh, 9×9×9 k-mesh for the density and further k-points of its own for the field's response): 18 min on 16 vCPUs (AMD EPYC).", "Together these used 5.2 vCPU-hours."]}}